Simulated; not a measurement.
{"formula": "Na2MoO2F4", "space_group": "P2_1/c", "property": "phonon spectrum", "method": {"name": "harmonic phonons by finite displacements in r²SCAN", "program": "The DFT code for the forces and phonopy 4.13 for the interpolation, with our own scripts for the force constants and sums", "known_error": "In our tests of r²SCAN on insulators without moments, the highest optical frequency at Γ, without any longitudinal shift, was typically 1.3% from the measured one (91 crystals) and the entropy at 298 K 1.2% (62), with nine in ten within about 6 and 4%, but one soft polar mode was 30% too low."}, "notes": ["The force constants are from frozen waves at 8 distinct wavevectors, on a superlattice that is at least 10 Å across.", "The LO–TO splitting is from Born charges and ε∞ found by perturbation theory with r²SCAN.", "The optical frequencies at Γ are without the shift of the longitudinal modes.", "The sums over the modes are given whether or not the crystal survives to each temperature, and leave out anharmonicity and thermal expansion.", "An instability between the calculated wavevectors could be missed, as could a weak one to a uniform strain.", "The Debye temperature is that of a Debye spectrum with the same mean frequency, and can lie far from the usual one, which rests on the sound waves.", "The dispersion's lines are in the reciprocal axes of the conventional cell, and run from Γ up to the wave that doubles the primitive cell. A point with * is interpolated, which is least sure for the lowest branches, and can make a real mode imaginary. At ζ = 0 the longitudinal modes have their shift for that direction. Only the lowest and the highest modes are listed, and … stands for the rest.", "Wavevectors q are in the reciprocal axes of the conventional cell.", "The remaining notes are on the crystal's structure and ground state.", "In a wide-gap oxide of Ti, V, Nb, Ta, Mo or W, the gap in r²SCAN is typically 0 to 15% below the measured edge of absorption, by our tests."], "caution": "Some of these results are doubtful; see the notes after them.", "structure": {"cell": {"a": 5.483, "b": 5.68, "c": 16.327, "beta": 91.35}, "sites": [["Na", "4e", 0.2276, 0.2233, 0.119], ["Na", "4e", 0.2399, 0.7205, 0.7492], ["Mo", "4e", 0.2783, 0.2219, 0.3824], ["O", "4e", 0.1685, 0.2368, 0.4785], ["O", "4e", 0.4503, 0.6309, 0.6108], ["F", "4e", 0.0159, 0.5339, 0.1644], ["F", "4e", 0.0863, 0.0169, 0.8374], ["F", "4e", 0.3554, 0.172, 0.2563], ["F", "4e", 0.409, 0.5917, 0.8879]], "relaxed_in": "r²SCAN", "starting_structure": "a calculated one from the Materials Cloud three-dimensional crystals database, as copied in the data set Massive Atomic Diversity"}, "values": {"has_imaginary_modes": null, "highest_frequency_cm-1": 1023, "optical_frequencies_at_gamma_cm-1": [20, 21, 56, 59, 61, 63, 69, 87, 90, 96, 98, 101, 103, 105, 105, 109, 113, 121, 122, 129, 133, 145, 146, 148, 149, 155, 159, 166, 167, 168, 172, 178, 178, 184, 186, 186, 191, 191, 192, 194, 201, 209, 210, 213, 213, 217, 218, 222, 223, 229, 231, 236, 239, 241, 242, 243, 244, 276, 276, 277, 277, 288, 291, 299, 301, 303, 307, 311, 318, 321, 321, 326, 330, 331, 332, 332, 332, 370, 370, 371, 374, 377, 378, 400, 414, 427, 429, 436, 458, 537, 552, 554, 555, 578, 578, 579, 583, 944, 945, 946, 952, 994, 1004, 1007, 1021], "highest_longitudinal_frequency_at_gamma_cm-1": 1023, "frequencies_at_zone_boundary_cm-1": {"q = (0, 0, 1/2)": [13, 13, 14, 14, 41, 41, 58, 58, 67, 67, 90, 90, 94, 94, 102, 102, 105, 105, 114, 114, 124, 124, 131, 131, 145, 145, 149, 149, 157, 157, 164, 164, 171, 171, 179, 179, 184, 184, 188, 188, 194, 194, 204, 204, 209, 209, 216, 216, 222, 222, 224, 224, 230, 230, 238, 238, 242, 242, 243, 243, 277, 277, 278, 278, 292, 292, 300, 300, 305, 305, 317, 317, 321, 321, 329, 329, 332, 332, 332, 332, 371, 371, 375, 375, 377, 377, 413, 413, 428, 428, 458, 458, 552, 552, 555, 555, 578, 578, 583, 583, 945, 945, 951, 951, 1005, 1005, 1022, 1022], "q = (1/2, 0, 0)": [54, 56, 62, 62, 71, 72, 74, 78, 80, 80, 85, 85, 86, 86, 90, 91, 97, 100, 101, 104, 107, 110, 112, 121, 137, 146, 150, 152, 157, 162, 166, 171, 173, 176, 183, 185, 189, 193, 193, 196, 198, 200, 203, 204, 208, 213, 215, 216, 218, 220, 222, 227, 233, 234, 237, 237, 239, 243, 243, 244, 271, 276, 280, 281, 290, 291, 297, 300, 306, 307, 308, 312, 318, 320, 327, 329, 333, 333, 338, 339, 367, 371, 373, 376, 390, 391, 392, 394, 432, 439, 440, 448, 544, 562, 562, 570, 573, 577, 578, 578, 945, 953, 976, 984, 996, 999, 1004, 1005], "q = (1/2, 0, 1/2)": [54, 54, 63, 63, 71, 71, 75, 75, 79, 79, 85, 85, 88, 88, 92, 92, 98, 98, 101, 101, 108, 108, 118, 118, 140, 140, 153, 153, 158, 158, 171, 171, 173, 173, 183, 183, 189, 189, 197, 197, 199, 199, 202, 202, 211, 211, 217, 217, 218, 218, 224, 224, 233, 233, 237, 237, 241, 241, 243, 243, 274, 274, 281, 281, 290, 290, 299, 299, 306, 306, 310, 310, 320, 320, 327, 327, 333, 333, 339, 339, 369, 369, 375, 375, 391, 391, 393, 393, 434, 434, 446, 446, 550, 550, 570, 570, 574, 574, 578, 578, 948, 948, 979, 979, 1001, 1001, 1002, 1002], "q = (1/2, 1/2, 0)": [57, 57, 62, 62, 69, 69, 77, 77, 80, 80, 85, 85, 87, 87, 92, 92, 100, 100, 106, 106, 109, 109, 112, 112, 137, 137, 138, 138, 154, 154, 162, 162, 165, 165, 168, 168, 180, 180, 183, 183, 190, 190, 201, 201, 204, 204, 209, 209, 220, 220, 231, 231, 239, 239, 242, 242, 252, 252, 256, 256, 282, 282, 286, 286, 298, 298, 303, 303, 304, 304, 314, 314, 321, 321, 321, 321, 338, 338, 338, 338, 371, 371, 374, 374, 385, 385, 388, 388, 445, 445, 450, 450, 553, 553, 555, 555, 591, 591, 598, 598, 959, 959, 964, 964, 995, 995, 1000, 1000], "q = (0, 1/2, 0)": [59, 59, 60, 60, 68, 68, 72, 72, 78, 78, 82, 82, 90, 90, 93, 93, 95, 95, 104, 104, 108, 108, 123, 123, 147, 147, 148, 148, 161, 161, 169, 169, 178, 178, 180, 180, 187, 187, 199, 199, 201, 201, 203, 203, 214, 214, 219, 219, 221, 221, 222, 222, 222, 222, 226, 226, 249, 249, 251, 251, 273, 273, 276, 276, 294, 294, 304, 304, 308, 308, 311, 311, 322, 322, 324, 324, 336, 336, 337, 337, 369, 369, 369, 369, 389, 389, 391, 391, 439, 439, 440, 440, 546, 546, 554, 554, 599, 599, 621, 621, 940, 940, 959, 959, 996, 996, 1005, 1005], "q = (1/2, 1/2, 1/2)": [59, 59, 60, 60, 72, 72, 73, 73, 81, 81, 86, 86, 88, 88, 88, 88, 101, 101, 106, 106, 109, 109, 111, 111, 137, 137, 139, 139, 156, 156, 159, 159, 166, 166, 168, 168, 180, 180, 182, 182, 191, 191, 201, 201, 204, 204, 209, 209, 224, 224, 224, 224, 239, 239, 243, 243, 254, 254, 255, 255, 284, 284, 284, 284, 298, 298, 303, 303, 304, 304, 314, 314, 320, 320, 321, 321, 338, 338, 338, 338, 372, 372, 374, 374, 385, 385, 388, 388, 445, 445, 450, 450, 554, 554, 555, 555, 591, 591, 598, 598, 959, 959, 964, 964, 996, 996, 1000, 1000], "q = (0, 1/2, 1/2)": [59, 59, 61, 61, 69, 69, 72, 72, 79, 79, 82, 82, 89, 89, 92, 92, 96, 96, 104, 104, 108, 108, 123, 123, 145, 145, 150, 150, 162, 162, 169, 169, 178, 178, 178, 178, 190, 190, 196, 196, 202, 202, 202, 202, 214, 214, 218, 218, 221, 221, 222, 222, 224, 224, 226, 226, 248, 248, 252, 252, 273, 273, 276, 276, 294, 294, 304, 304, 309, 309, 310, 310, 323, 323, 323, 323, 336, 336, 336, 336, 367, 367, 370, 370, 388, 388, 391, 391, 440, 440, 440, 440, 546, 546, 554, 554, 599, 599, 621, 621, 940, 940, 958, 958, 996, 996, 1005, 1005]}, "dispersion_cm-1": {"(ζ, 0, 0)": {"ζ = 0": [0, 0, 0, 20, 21, 56, 59, 61, 63, 69, 87, 90, 96, 98, 102, 103, 105, "…", 984, 994, 1004, 1007, 1021], "ζ = 1/4*": [29, 43, 47, 51, 53, 61, 69, 71, 74, 75, 84, 88, 91, 93, 97, "…", 984, 995, 1002, 1006, 1011], "ζ = 1/2": [54, 56, 62, 62, 71, 72, 74, 78, 79, 80, 85, 85, 86, 86, 90, 91, "…", 984, 996, 999, 1004, 1005]}, "(0, ζ, 0)": {"ζ = 0": [0, 0, 0, 20, 21, 56, 59, 61, 63, 69, 87, 90, 96, 98, 101, 104, 105, 105, "…", 963, 994, 1004, 1007, 1021], "ζ = 1/4*": [27, 42, 44, 52, 55, 60, 64, 66, 79, 81, 83, 89, 91, 93, 93, "…", 961, 994, 1000, 1005, 1012], "ζ = 1/2": [59, 59, 60, 60, 68, 68, 72, 72, 78, 78, 82, 82, 90, 90, 93, 93, 95, 95, 105, 105, 108, 108, 123, 123, 147, 147, 148, 148, 161, 161, "…", 621, 621, 940, 940, 959, 959, 995, 995, 1005, 1005]}, "(0, 0, ζ)": {"ζ = 0": [0, 0, 0, 20, 21, 56, 59, 61, 64, 69, 87, 90, 96, 98, 101, 103, 105, "…", 952, 1004, 1007, 1021, 1022], "ζ = 1/4*": [7, 8, 18, 18, 23, 55, 57, 59, 65, 68, 88, 90, 95, 96, 102, "…", 952, 1004, 1006, 1021, 1022], "ζ = 1/2": [13, 13, 14, 14, 41, 41, 58, 58, 67, 67, 90, 90, 94, 94, 102, 102, 105, 105, 114, 114, 124, 124, 131, 131, 145, 145, 149, 149, 157, 157, "…", 583, 583, 945, 945, 951, 951, 1005, 1005, 1022, 1022]}}, "density_of_states": {"bin_width_cm-1": 100, "percent_of_modes": [16, 23, 23, 20, 4, 7, 1, 0, 0, 5, 2]}, "mean_frequency_cm-1": 302, "mean_frequency_by_element_cm-1": {"Na": 189, "Mo": 282, "O": 442, "F": 293}, "debye_temperature_of_the_mean_frequency_K": 579, "widest_gap_cm-1": 308, "branch_groups": [{"branches": 60, "range_cm-1": [0, 256], "kinetic_energy_percent": {"Na": 37, "F": 36, "O": 15, "Mo": 11}}, {"branches": 20, "range_cm-1": [270, 341], "kinetic_energy_percent": {"F": 59, "O": 23, "Mo": 11}}, {"branches": 12, "range_cm-1": [367, 458], "kinetic_energy_percent": {"F": 65, "O": 29}}, {"branches": 8, "range_cm-1": [537, 631], "kinetic_energy_percent": {"F": 82, "Mo": 17}}, {"branches": 4, "range_cm-1": [939, 986], "kinetic_energy_percent": {"O": 83, "Mo": 17}}, {"branches": 4, "range_cm-1": [994, 1023], "kinetic_energy_percent": {"O": 88, "Mo": 11}}], "zero_point_energy_meV_per_atom": 56.1, "vibrational_free_energy_meV_per_atom": {"50 K": 56, "100 K": 53, "200 K": 40, "298 K": 18, "600 K": -86, "1000 K": -282}, "vibrational_entropy_J_per_K_mol_atoms": {"50 K": 2.4, "100 K": 7.5, "200 K": 17.4, "298 K": 25.0, "600 K": 40.5, "1000 K": 52.7}, "isochoric_heat_capacity_J_per_K_mol_atoms": {"50 K": 4.6, "100 K": 10.7, "200 K": 17.5, "298 K": 20.4, "600 K": 23.4, "1000 K": 24.3}, "isochoric_specific_heat_at_298_K_J_per_g_K": 0.736, "mean_on_site_force_constant_N_per_m": {"Na": 53, "Mo": 885, "O": 302, "F": 123}, "rms_displacement_along_one_axis_at_298_K_Å": null, "rms_displacement_along_one_axis_at_0_K_Å": null, "rms_displacement_by_axis_at_298_K_Å": null}, "ground_state": {"method": "r²SCAN", "program": "dft", "energy_above_hull_meV_per_atom": 0, "magnetic_order": "none"}, "notes_on_the_results": {"notes": ["The mode of 13 cm⁻¹ at q = (0, 0, 1/2) is within the calculation's noise of zero, and so might be imaginary.", "The zone's boundary is listed only where a wave doubles the cell. The softest mode there has 39% of its kinetic energy on Mo, 31% on F, 19% on Na and 12% on O, and moves the atoms mostly along a.", "A mode at Γ or on the zone's boundary is too soft, beside the calculation's noise, to be sure of its frequency or that it's real, so the displacements are unsettled and may be far off, and the sums at 50 to 200 K are less sure than the rest."]}, "run_times": {"this_property": ["r²SCAN single point, 247 runs: from 8 s (36 atoms, 32 k-points) to 2.2 min (72 atoms, 16 k-points) on 16 vCPUs, summing to 2.0 h.", "r²SCAN DFPT permittivity and Born charges with their ground state (36 atoms, 18 k-points, further k-points of its own for the field's response): 15 s on 16 vCPUs (AMD EPYC).", "phonopy, phonon spectrum and thermal properties from given force constants (36 atoms): 11 s on 4 vCPUs (AMD EPYC).", "phonopy, phonon density of states from given force constants (36 atoms): 3 s on 4 vCPUs (AMD EPYC).", "phonopy, phonon dispersion from given force constants (36 atoms): 2 s on 4 vCPUs (AMD EPYC).", "Together these used 32 vCPU-hours."]}}